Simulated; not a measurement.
{"formula": "Ba3TiS5", "space_group": "I4/mcm", "property": "doping limits", "method": {"name": "r²SCAN+rVV10 supercells of the charged native defects, at one k-point, corrected for their size, and set against HSE06's band edges", "program": "VASP 6.6.1, with our DFT code for the band edges and the permittivity, and pydefect 0.10.1 for the correction", "known_error": "Where two crystals' limits differed by 0.75 eV or more, the one with the lower value had reached the higher measured carrier density in 26 of 26 p-type pairs, mostly against three oxides, and 36 of 47 n-type ones, and in wide gaps the limits can be too hopeful by 0.7 eV or more."}, "notes": ["A limit is the Fermi level at which the first of these native defects costs nothing, and says nothing of whether a dopant dissolves or is shallow.", "The remaining notes are on the crystal's structure and ground state.", "The gap in r²SCAN+rVV10 is typically 20 to 30% too narrow, by our tests."], "structure": {"cell": {"a": 8.421, "c": 13.869}, "sites": [["Ba", "4a", 0, 0, 0.25], ["Ba", "8h", 0.1612, 0.6612, 0], ["Ti", "4b", 0, 0.5, 0.25], ["S", "4c", 0, 0, 0], ["S", "16l", 0.1492, 0.6492, 0.3478]], "relaxed_in": "r²SCAN+rVV10", "starting_structure": "a measured one from the Crystallography Open Database"}, "values": {"host_band_gap_eV": 2.21, "p_type_limit_above_valence_band_eV": 0.21, "n_type_limit_below_conduction_band_eV": -0.26, "growth_for_these_limits": "the best for each doping"}, "ground_state": {"method": "r²SCAN+rVV10", "program": "our DFT code", "energy_above_hull_meV_per_atom": 0, "magnetic_order": "none"}, "notes_on_the_results": {"notes": ["The limits are from vacancies of Ba, Ti and S; the vacancy of a whole TiS₄ ion; interstitial Ba, Ti and S; the antisites S on Ba, S on Ti, Ba on S, Ti on S and Ti on Ba. Net charges are in brackets, with any spin. With its electrons paired, each is taken at its usual charges, or, if it has none, at growing charges of both signs, up to one that is too great for it, and beyond 4 only as far as its ions' full charges lead. Unpaired electrons are tried where one of those states has a level for them. A listed state needn't be the defect's stable one anywhere in the gap, and at a high charge may include carriers that the host traps beside it. No molecular ion was calculated as an interstitial. The supercell has 72 atoms, and its images lie 11.9 Å apart. There, at one mean-value k-point, away from Γ, VASP relaxed 100 defect structures with PBEsol, and then, with r²SCAN+rVV10, each defect's best at each charge that it held. A relaxation stops, often at its first step in the second functional, once it is predicted to gain under 4 meV more in the first or 8 meV in the second, and that gain is counted. One that runs out of steps may have up to 50 meV left. The size correction (after Kumagai and Oba) uses a static permittivity of 14 to 24 by axis.", "Aligned by the mean electrostatic potential, HSE06's valence-band top lies 0.33 eV below r²SCAN+rVV10's, and its conduction-band bottom 0.26 eV above r²SCAN+rVV10's, whose gap is 1.61 eV with the supercell's settings. The chemical potentials are bounded by the crystal's competing phases, calculated in our DFT code with r²SCAN+rVV10 at 0 K. Any lower form of its own formula is ignored.", "p-type limit: 0.21 eV, counted from the valence-band top into the gap. With the Fermi level there, the S vacancy (2+) costs nothing. By HSE06's edges that is too near the edge to tell whether p-type doping is hindered. This is in the growth that favours p-type doping most, with chemical potentials, counted from the elements at 0 K, of −4.88 eV for Ba, −4.68 eV for Ti and −0.14 eV for S, in equilibrium with solid Ba₂TiS₄ from the Materials Project and solid BaS₃ from the Materials Project.", "In that growth, with the Fermi level at the valence-band top, the formation energies, in the order in which the donors would pin it, are −0.43 eV for the S vacancy (2+), 0.14 eV for S on Ti (2+), 0.72 eV for Ti on Ba (2+), 0.81 eV for S on Ba (2+), 2.98 eV for Ti on S (5+, spin 1/2), 2.54 eV for Ba on S (4+), 2.70 eV for interstitial Ti (4+), 4.28 eV for Ti on S (6+), 2.96 eV for the TiS₄ vacancy (4+), 2.50 eV for interstitial Ti (3+, spin 1/2), 4.52 eV for Ti on S (4+), 1.21 eV for S on Ti (+, spin 1/2), 1.25 eV for S on Ba (+, spin 1/2), 3.99 eV for Ba on S (3+, spin 1/2), 1.49 eV for the S vacancy (+, spin 1/2), 4.51 eV for Ti on S (3+, spin 1/2), 1.51 eV for Ti on Ba (+, spin 1/2), 3.41 eV for interstitial Ba (2+), 5.72 eV for Ba on S (2+), 6.68 eV for Ti on S (2+) and 5.40 eV for interstitial Ba (+, spin 1/2). Where a defect costs more at a greater charge, by these energies it never takes that charge with the Fermi level in the gap. Around the S vacancy (2+), its 6 nearest Ba (at first 3.16 to 3.47 Å away) move about 0.2 Å outwards, and its 8 nearest S (at first 3.84 Å away) move about 0.2 Å inwards.", "n-type limit: −0.26 eV, counted from the conduction-band bottom into the gap, and so inside the band. Only with the Fermi level there would the Ba vacancy (2−) cost nothing. By HSE06's edges that is too near the edge to tell whether n-type doping is hindered. This is in the growth that favours n-type doping most, with chemical potentials, counted from the elements at 0 K, of −3.00 eV for Ba, −1.50 eV for Ti and −1.90 eV for S, in equilibrium with solid BaS from the Materials Project and solid TiS from the Materials Project.", "In that growth, with the Fermi level at the conduction-band bottom, the formation energies, in the order in which the acceptors would pin it, are 0.53 eV for the Ba vacancy (2−), 2.31 eV for the Ti vacancy (4−), 2.66 eV for S on Ba (4−), 2.97 eV for S on Ba (3−, spin 1/2), 2.01 eV for interstitial S (2−), 3.19 eV for the Ti vacancy (3−, spin 1/2), 2.68 eV for S on Ba (2−), 2.13 eV for the Ba vacancy (−, spin 1/2), 2.46 eV for interstitial S (−, spin 1/2), 5.19 eV for S on Ti (2−), 6.54 eV for Ti on S (2−), 3.76 eV for S on Ba (−, spin 1/2) and 6.07 eV for S on Ti (−, spin 1/2). Where a defect costs more at a greater charge, by these energies it never takes that charge with the Fermi level in the gap. Around the Ba vacancy (2−), its 8 nearest S (at first 3.09 to 3.36 Å away) move about 0.1 Å outwards.", "S on Ba (4+), S on Ba (3+), S on Ti (4+) and S on Ti (3+) are left out, since each doesn't hold that charge here, and takes electrons from the valence band or from distant atoms. The S vacancy (2−), the S vacancy (−), S on Ti (4−), S on Ti (3−), Ba on S (2−), Ba on S (−), Ti on S (4−), Ti on S (−) and Ti on S (3−) are left out, since each doesn't hold that charge here, and gives electrons to the conduction band or to distant atoms. Whether a defect holds a charge was tested only in PBEsol or r²SCAN, so a state that is left out might be held with the Fermi level between r²SCAN's band edge and HSE06's. Both limits lie beyond r²SCAN's own band edges, so such a state could pin the Fermi level sooner. One of the runs for each of Ti on S (4+) and Ti on S (6+) gave no usable energy, so a cheaper form may have been missed. A hole or an electron in a wide orbital that is made of a band's own states is taken to move with that band's edge from r²SCAN to HSE06. The formation energies above include that change, which is 0.26 eV for the S vacancy (+, spin 1/2), 0.26 eV for interstitial Ba (+, spin 1/2), 0.52 eV for Ba on S (2+), 0.26 eV for Ba on S (3+, spin 1/2) and 0.52 eV for Ti on S (2+)."]}, "run_times": {"this_property": ["Our DFT code, r²SCAN single point, 2 runs (18 atoms): 11 s (3×3×3 k-mesh) and 15 s (75 k-points) on 4 vCPUs (AMD EPYC).", "Our DFT code, r²SCAN single point with band energies (18 atoms, 3×3×3 k-mesh, bands at 38 k-points): 11 s on 16 vCPUs (AMD EPYC).", "Our DFT code, r²SCAN single point with band energies, 2 runs (18 atoms): 17 s (75 k-points, bands at 4 k-points) and 19 s (3×3×3 k-mesh, bands at 17 k-points) on 4 vCPUs (AMD EPYC).", "Our DFT code, HSE06 single point with band energies (18 atoms, 3×3×3 k-mesh, bands at 3 k-points): 1.9 min on 16 vCPUs (AMD EPYC).", "Our DFT code, r²SCAN DFPT Γ-point phonons, permittivity and Born charges with their ground state (18 atoms, 32 k-points, further k-points of its own for the field's response): 56 s on 16 vCPUs (AMD EPYC).", "pydefect, finite-size charge corrections, 131 runs: 2 to 4 s each on 4 vCPUs, summing to 6.3 min.", "Its runs, timed or not, include those on the perfect crystal, and any on an element, but not those behind its hull of competing phases."]}}